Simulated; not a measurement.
{"formula": "Ir5PtAl6", "space_group": "Cmmm", "property": "plasma frequency and Fermi velocity", "method": {"name": "r²SCAN", "program": "The DFT code and BoltzTraP2 26.3.1", "known_error": "In our tests on 28 metals, its plasma frequencies missed the measured ones by 13% in the median and were mostly too high, most of all in the magnets Fe and FeSn, at 1.7 and 2.6 times the measured."}, "notes": ["BoltzTraP2 interpolated the bands from 1463 irreducible k-points. The sums over the Fermi surface are at 300 K, without spin–orbit coupling. The plasma frequency is Drude's, unscreened. All electrons are taken to have one mean free path λ, which isn't calculated. Correlations that make electrons heavier are left out."], "structure": {"cell": {"a": 4.128, "b": 12.384, "c": 6.391}, "sites": [["Ir", "2a", 0, 0, 0], ["Ir", "4i", 0, 0.3339, 0], ["Ir", "4j", 0, 0.3341, 0.5], ["Pt", "2d", 0, 0, 0.5], ["Al", "4l", 0, 0.5, 0.2444], ["Al", "8n", 0, 0.1681, 0.2467]], "relaxed_in": "r²SCAN", "starting_structure": "a calculated one from the Alexandria database"}, "values": {"plasma_frequency_eV": 5.45, "rms_fermi_velocity_1e5_m_per_s": 8.25, "resistivity_times_mean_free_path_1e-16_ohm_m2": 14.4, "lowest_plasma_frequency_eV": 4.19, "highest_plasma_frequency_eV": 7.31, "resistivity_times_mean_free_path_along_best_axis_1e-16_ohm_m2": 7.32, "resistivity_times_mean_free_path_along_worst_axis_1e-16_ohm_m2": 27.9}, "ground_state": {"method": "r²SCAN", "program": "dft", "energy_above_hull_meV_per_atom": 40, "magnetic_order": "none"}, "notes_on_the_results": {"notes": ["The plasma frequency is 7.31 eV along c, 4.24 along b and 4.19 along a, with a root mean square of 5.45. On their own k-mesh, these sums have 0.23 states per eV and atom at the Fermi level.", "The resistivity times λ is 7.32 × 10⁻¹⁶ Ω m² along c, 27.3 along a and 27.9 along b, with a harmonic mean of 14.4."]}, "run_times": {"this_property": ["r²SCAN single point with band energies, 8 runs (12 atoms, 300 k-points): from 8 s (bands at 220 k-points) to 32 s (bands at 731 k-points) on 16 vCPUs (AMD EPYC), summing to 2.0 min.", "BoltzTraP2, band interpolation and Boltzmann transport, 4 runs (12 atoms, 7 bands): from 11 s (88 irreducible k-points) to 29 s (1,463 irreducible k-points) on 4 vCPUs, summing to 69 s.", "Together these used 37 vCPU-minutes."]}}